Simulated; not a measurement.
{"formula": "Ca2ScPuN4", "space_group": "P2/m", "property": "refractive index and optical absorption", "method": {"name": "r²SCAN by independent particles, moved to HSE06's gap, without excitons, local fields, phonons or spin–orbit coupling", "program": "dft", "known_error": "We have no test on magnets, and in our tests on 54 other crystals with direct gaps over 1.2 eV, it missed the refractive index measured below the gap by 3% on average."}, "notes": ["Spin–orbit coupling, which is left out, splits a partly filled f shell, and may change the gap and this spectrum markedly.", "The onsets share the error of HSE06's gap. We have no test on such magnets, and in our tests on four magnetic dioxides of actinides HSE06 missed the measured gap by 0.3 eV on average.", "The remaining notes are on the crystal's structure and ground state.", "A partly filled 5f shell has several states in r²SCAN, and a calculation can end in one that is up to 0.1 eV per atom above the lowest, with another gap and another ranking of the magnetic orders.", "r²SCAN puts the filled 5f levels of plutonium too high and the empty ones too low, so the real gap may be much wider than r²SCAN's.", "r²SCAN can choose the wrong magnetic order, or give one to a crystal that really has none."], "caution": "Some of these results are doubtful; see the notes after them.", "structure": {"cell": {"a": 5.725, "b": 3.439, "c": 5.874, "beta": 107.08}, "sites": [["Ca", "1a", 0, 0, 0], ["Ca", "1e", 0.5, 0.5, 0], ["Sc", "1f", 0, 0.5, 0.5], ["Pu", "1g", 0.5, 0, 0.5], ["N", "2m", 0.2545, 0, 0.7088], ["N", "2n", 0.2512, 0.5, 0.2772]], "relaxed_in": "r²SCAN", "starting_structure": "a calculated one from the Alexandria database"}, "values": {"refractive_index_at_long_wavelengths": 2.73, "electronic_permittivity": 7.46, "refractive_index_at_589_nm": 3.14, "refractive_index_at_589_nm_by_polarisation": {"nearly perpendicular to the ab plane": 2.8, "along b": 3.09, "at 9° from a": 3.51}, "birefringence_at_long_wavelengths": 0.45, "birefringence_at_589_nm": 0.714, "abbe_number": null, "onset_of_direct_absorption_at_1_per_μm_eV": 1.89, "onset_above_band_gap_eV": 0.21, "onset_of_direct_absorption_at_10_per_μm_eV": 2.3, "direct_absorption_at_589_nm_per_μm": 3.0, "efficiency_of_an_ideal_solar_cell_0.5_μm_thick_by_direct_absorption_percent": 21.8}, "ground_state": {"method": "r²SCAN", "program": "dft", "energy_above_hull_meV_per_atom": 12, "magnetic_order": "antiferromagnetic", "kind_of_order_is_decided_in_this_method": false}, "notes_on_the_results": {"notes": ["Every transition is moved up by 0.97 eV, which makes the least direct gap 1.82 eV, as in HSE06. The band gap in HSE06 is 1.68 eV, and without phonons nothing is absorbed between the two.", "The transition across r²SCAN's least direct gap is forbidden or nearly so: its Kane energy 2|p|²/m is under 0.01 eV. The first transition at that point whose mean Kane energy is 1 eV or more lies 1.58 eV higher.", "Some polarisation reaches 1 per μm at 1.87 eV, and at 2.16 eV all of them do, a spread of 0.29 eV. The first polarisation lies along b and the last perpendicular to the ab plane, 90° apart.", "Up to 9 eV, the mean ε₂, smoothed by 0.1 eV, has peaks of 3.9 at 2.4 eV and 8.8 at 4.8 eV.", "Light of 589 nm lies above the direct gap, so the index there is the real part of a complex one, which we haven't tested and which can change fast with the wavelength. The mean index doesn't rise from 656 nm to 486, where it is 3.19 and 2.91, so it has no Abbe number.", "Sunlight (AM1.5G) offers 23.0 mA/cm² above the band gap of 1.68 eV, of which a film 500 nm thick on a mirror, with no reflection at its front, absorbs 17.3 by direct transitions. With only the radiative loss of a perfect absorber with that gap, a film's efficiency would be 21.8%. That is as uncertain as the absorption near the edge.", "The shift exceeds the gap that it corrects, so the strength of the absorption near the edge is uncertain. Where that absorption is strong, the index is uncertain too, even at long wavelengths. In a magnet one shift for all transitions is crude, and those within an ion's own shell, which colour many such crystals, are missing. With Pu, spin–orbit coupling could lower the edge by anything from almost nothing to about 1.2 eV, and no value from this spectrum is corrected for that. If p, d or f levels of Pu form a band edge, spin–orbit coupling mixes them, which can brighten a weak or forbidden transition, though not one that parity forbids, and can shrink the spread between polarisations. r²SCAN misplaces the f levels of Pu, so the transitions from or to them are unreliable.", "The remaining notes are on the crystal's structure and ground state.", "The ground state's moments on plutonium are the spins alone, without the orbital moments that spin–orbit coupling brings. The real moments on plutonium, and their order, may be quite different, or they may vanish."]}, "run_times": {"this_property": ["HSE06 single point with band energies, 2 runs (16 atoms, 36 k-points, bands at 5 k-points, spin-polarised): 4.7 to 12 min each on 16 vCPUs (Intel Xeon).", "PBEsol+U single point, 2 runs (16 atoms, 16 k-points, spin-polarised): 13 to 17 s each on 4 vCPUs (Intel Xeon).", "PBEsol+U search for the lowest filling of the orbitals (16 atoms, 16 k-points, spin-polarised, light settings): 2.6 min on 4 vCPUs (Intel Xeon).", "r²SCAN single point with independent-particle optics, 2 runs (16 atoms, 432 k-points, spin-polarised): 4.8 min (1 k-point for the optics, 75 empty bands) and 30 min (102 empty bands, k·p interpolation between the k-points) on 16 vCPUs (Intel Xeon).", "Together these used 14 vCPU-hours."]}}